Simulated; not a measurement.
{"formula": "CaCeCu2Ge2", "space_group": "P-3m1", "property": "relaxed structure and formation energy", "method": {"name": "r²SCAN", "program": "dft", "known_error": "On alloys and other crystals with few anions or none in our tests, it missed measured formation enthalpies by 0.05 eV per atom and volumes by 1.5% on average. Its competing phases and elements may have used any of our builds. Put on one zero, their energies agreed within 0.13 meV per atom in nine of ten, but about one magnetic run in fifty ended in another state."}, "notes": ["A learned potential took the relaxation's first steps, and DFT finished it. No distortion of lower symmetry was looked for, except any that an order of spins or orbitals brings, so the crystal may be unstable against one.", "The hull is built from a list of measured and predicted phases of these elements, in the same method. Most of those were relaxed by a learned potential and then loosely by DFT, which in a few left the potential's cell as it was.", "In our tests the cohesive energies of 22 transition metals missed by 0.4 eV per atom on average, and a compound carries its elements' errors in proportion.", "The formation energy is relative to fcc Ca, fcc Ce, fcc Cu and diamond Ge.", "Our list of phases has no other structure of this formula, so none was compared.", "r²SCAN leaves the 4f electron of trivalent Ce at the Fermi level, which can make an insulator a metal. A partly filled 4f shell has several states in r²SCAN, and a calculation can end in one that is up to 0.1 eV per atom above the lowest.", "The moment on Ce is the spin alone, without the orbital moment, which opposes the spin and is usually larger."], "caution": "Some of these results are doubtful; see the notes after them.", "structure": {"cell": {"a": 4.245, "c": 7.76}, "sites": [["Ca", "1a", 0, 0, 0], ["Ce", "1b", 0, 0, 0.5], ["Cu", "2d", "1/3", "2/3", 0.2502], ["Ge", "2d", "1/3", "2/3", 0.7351]], "relaxed_in": "r²SCAN", "before_relaxation": {"source": "a calculated one from the Alexandria database", "space_group": "P-3m1", "cell": {"a": 4.281, "c": 7.705}, "sites": [["Ca", "1a", 0, 0, 0], ["Ce", "1b", 0, 0, 0.5], ["Cu", "2d", "1/3", "2/3", 0.2514], ["Ge", "2d", "1/3", "2/3", 0.7306]]}}, "values": {"formation_energy_eV_per_atom": -0.622, "energy_above_hull_meV_per_atom": 0, "cohesive_energy_eV_per_atom": 4.22, "band_gap_eV": 0.0, "states_at_fermi_level_per_eV_per_atom": 0.35, "unenhanced_sommerfeld_coefficient_mJ_per_K2_per_mol_of_atoms": 0.82, "density_g_per_cm3": 6.21, "volume_Å3_per_atom": 20.18, "magnetic_order": "antiferromagnetic", "kind_of_order_is_decided_in_this_method": false, "net_moment_μB_per_formula_unit": 0.0, "dimensions_of_bonding": 3, "is_polar": false, "nearest_neighbours_Å": {"Cu–Ge": 2.45, "Ce–Ge": 3.06, "Ca–Cu": 3.13}, "neighbours": {"Ca": "6 Cu at 3.13 Å and 6 Ge at 3.20 Å", "Ce": "6 Ge at 3.06 Å and 6 Cu at 3.12 Å", "Cu": "3 Ge at 2.45 Å, 3 Ce at 3.12 Å and 3 Ca at 3.13 Å", "Ge": "3 Cu at 2.45 Å, 3 Ce at 3.06 Å and 3 Ca at 3.20 Å"}, "shortest_distances_of_other_pairs_Å": {"Ca–Ce": 3.88}, "lowest_mixture_of_other_formulas": [{"formula": "CaCuGe", "space_group": "Pnma", "share_of_atoms": 0.5, "formation_energy_eV_per_atom": -0.515, "structure_is_from": "the Materials Project"}, {"formula": "CeCuGe", "space_group": "P6_3/mmc", "share_of_atoms": 0.5, "formation_energy_eV_per_atom": -0.696, "structure_is_from": "the Materials Project"}], "energy_above_that_mixture_meV_per_atom": -16}, "notes_on_the_results": {"notes": ["The states at the Fermi level are averaged over about 0.1 eV. Its bands overlap so little that this average may be what gives it most of them, so they and the Sommerfeld coefficient are only rough.", "The relaxed crystal is itself among the listed phases, one from Alexandria.", "The magnetic order is undecided, since the lowest states are too close to rank with confidence. Only some starts reach its moments, and DFT often gives such a metal moments that the real one lacks, so this one's may not be real.", "Any gap is under 0.05 eV, as the valence and conduction bands touch or nearly do."]}, "run_times": {"relaxation_and_ground_state": ["The learned potential PET-MAD, first guess at the structure, which DFT may not use (6 atoms): 10 s on 4 vCPUs (Intel Xeon).", "r²SCAN single point, 12 runs: from 8 s (6 atoms, 81 k-points, spin-polarised) to 41 s (12 atoms, 225 k-points, spin-polarised, light settings) on 4 vCPUs (Intel Xeon), summing to 3.2 min.", "r²SCAN single point, 5 runs (spin-polarised): from 23 s (12 atoms, 250 k-points, light settings) to 3.0 min (24 atoms, 288 k-points) on 16 vCPUs (Intel Xeon), summing to 6.8 min.", "r²SCAN relaxation (6 atoms, 375 k-points, 5 steps): 19 s on 4 vCPUs (Intel Xeon).", "r²SCAN relaxation, 4 runs (spin-polarised, 5 steps): from 13 s (6 atoms, 375 k-points) to 80 s (24 atoms, 80 k-points) on 16 vCPUs (Intel Xeon), summing to 2.3 min.", "r²SCAN single point with band energies (24 atoms, 288 k-points, bands at 146 k-points, spin-polarised): 3.6 min on 16 vCPUs (Intel Xeon).", "Together these used 3.6 vCPU-hours."]}}